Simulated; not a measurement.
{"property": "core-level binding energies and their shifts (XPS)", "surface": "bare Rh(111)", "species": "GaMe3 (trimethylgallium), after a reaction on the surface. It is split into CH3Ga (bonded to the surface's Rh) and 2 × CH3 (bonded to the surface's Rh). Within the adsorbate 2 Ga–C bonds opened.", "structure_from": "r²SCAN+rVV10 in our DFT code relaxed it, after a search with a learned potential. That search was for the whole adsorbate and met this product on the way, so other products may lie lower, and the barrier to it wasn't calculated. In that functional it lies at -2.99 eV from the clean slab and the free adsorbate.", "series": ["Core levels of the products of the adsorption of compounds of Ga on bare Rh(111), changing the ligands", "Core levels of the products of the adsorption of the compounds MMe3 on bare Rh(111), changing the central atom M", "Core levels of the products of the adsorption of GaMe3 on the close-packed faces of bare metals, changing the metal"], "slab": "The slab was cut from the bulk crystal, with 4 atomic layers. The lowest 2 are held at the bulk's places. Here its cell has 64 Rh, Ga, 3 C and 9 H in all, on 0.99 nm², which makes 1.01 of the added species per nm².", "definition": "A binding energy is the energy that takes one electron out of that atom's core shell, with the other electrons relaxed and the nuclei held, as in the main line of an X-ray photoelectron spectrum (XPS). It counts from the Fermi level. For a shift from a gas, the clean face's work function is added. A shift is this line less the other, so that a positive one is a higher binding energy. Its initial-state part is the change in the depth of the shell's Kohn–Sham level without a hole, and its final-state part is the rest, which is negative where the hole is better screened. Satellites, multiplets and vibrations are left out.", "method": "Plane-wave PAW DFT in VASP 6.6.1, in r²SCAN, RPBE and PBEsol, all on that one structure, with a cutoff of 450 eV, real-space projectors, Gaussian smearing of 0.15 eV, a Γ-centred 3×3 mesh, and the Coulomb kernel cut off across the vacuum. The PAW files are Rh, Ga_d, C and H. Each energy is the difference of two self-consistent total energies, with and without the hole (ΔSCF). The hole is spherical and has no spin, and the rest of the core is frozen. The runs have no spin. The electron goes to the Fermi level. Our own classical correction, for a charge and its mirror image with the calculated dipole, takes out the repulsion of the hole's periodic images. Charges are Bader's, from critic2, and count the hole's own. They're only a rough guide to a shift, since a hole makes its atom's basin swell, and the border between two atoms of one element moves easily. So a species' gain of Bader electrons overstates what the hole draws from the slab, most of all where its atom is bonded to the surface. A bond here is a distance within about 0.4 Å of the sum of two covalent radii.", "scale": "The calculation gives only differences, so each functional is made to match one measured line of each element, which no shift depends on: Ga 2p3/2 at 1116.4 eV from the Fermi level in gallium (as given by the X-Ray Data Booklet); C 1s at 290.84 eV in CH4 gas (as given by Wang and Chong, 2025); Rh 3d5/2 at 307.2 eV from the Fermi level in rhodium (as given by the X-Ray Data Booklet).", "known_errors": "Our lab check was on faces of metals, clean and with atoms or small molecules. r²SCAN missed 19 measured shifts of the substrate's own top atoms by 0.07 eV on average, or 20% of their mean size (RPBE by 0.06 eV and PBEsol by 0.06 eV), and by 0.1 at most, and had the right sign in 15 of the 15 of 0.2 eV or more. It missed 34 binding energies by 0.20 eV on average, or 0.05% (RPBE by 0.26 eV and PBEsol by 0.27 eV), and by 0.7 at most. In a change of those from one species or surface to another it missed by 0.29 eV, or 23% of the changes' mean size. That met our own marks. It had no case like this one, with such a species on this sort of substrate, so these values' errors may be larger. The scale of Ga is set in a metallic crystal, and carries over to other materials less well. On such scales r²SCAN's binding energies of gases were off from measurements by -0.1 to +0.1 eV for Sn, -1.2 to -0.3 eV for Ti, -1.1 to -0.3 eV for Cr, +0.3 to +0.4 eV for Fe and +0.2 to +0.9 eV for Co (at most 0.3%), and no other element was tested. A distance between such a line and another element's has that error too, and shifts between like compounds should be surer. On the molecules by which we chose the PAW files, r²SCAN's shifts differed on average from those of all-electron PySCF, whose whole core relaxes, by 0.04 eV for Ga (2%; 4 molecules; 0.29 eV in the final-state part alone) and 0.05 eV for C (1%; 10 molecules; 0.03 eV in the final-state part alone). No all-electron calculation has tested the frozen core of Rh. In tests on Al, Cu or Ru, a line moved by 0.02 eV on average and 0.07 at most with the holes twice as far apart, at the same coverage (6 holes, in PBEsol); by 0.01 eV on average and 0.02 at most with a finer k-mesh (6 holes, in PBEsol); by 0.04 eV on average and 0.14 at most with a cutoff of 600 eV and exact projectors (6 holes, in r²SCAN). At the top of a tall species the holes' distance moved one by 0.11 eV. No thicker slab of a metal was tested. No shift of a surface species from a free molecule was checked against measurements, and such a one also has the error of the face's vacuum level. The lines are for this coverage, and include the field of the species in the other cells. In three PBEsol tests outside metals, a quarter of the coverage moved a line by 0.14 to 0.37 eV, or 14 to 27% of the species' change to the vacuum level. A line also depends on its structure: bonds 0.02 Å shorter moved one molecule's Hf 4f by 0.22 eV.", "substrate": {"about": "Its own lines are of a hole in a supercell of 64 atoms of the bulk crystal, at the slab's calculated lattice. The scales' crystals have lattices of their own, so even a pure metal's line can differ a little from the one that sets its scale.", "binding_energy_eV": {"Rh 3d5/2": {"r²SCAN": 307.22, "RPBE": 307.22, "PBEsol": 307.22}}, "clean_face's_work_function_eV": {"r²SCAN": 5.14, "RPBE": 4.97, "PBEsol": 5.29}, "work_function_with_the_species_in_r²SCAN_eV": 4.26}, "lines": [{"line": "Ga 2p3/2", "atom": "Ga1", "which_is": "Ga in CH3Ga, bonded to C, and to 3 Rh of the surface", "atoms_like_it_with_itself": 1, "bond_lengths_ang": {"C": [1.95], "surface Rh": [2.42, 2.42, 2.57]}, "height_over_the_clean_face's_outermost_heavy_atom_ang": 1.9, "binding_energy_eV": {"r²SCAN": 1116.1, "RPBE": 1116.12, "PBEsol": 1116.1}, "shifts": [{"from": "free GaMe3's Ga bonded to 3 C", "eV": {"r²SCAN": -1.93, "RPBE": -1.92, "PBEsol": -1.69}, "initial-state_part_in_r²SCAN_eV": 1.33, "final-state_part_in_r²SCAN_eV": -3.26}], "in_r²SCAN": {"bader_charge_without_and_with_the_hole_e": [0.82, 0.77], "species'_gain_of_bader_electrons_with_the_hole": 1.02, "correction_for_the_hole's_images_already_included_eV": 0.0}}, {"line": "C 1s", "atom": "C2", "which_is": "C in CH3, bonded to 3 H, and to 3 Rh of the surface", "atoms_like_it_with_itself": 1, "bond_lengths_ang": {"H": [1.11, 1.12, 1.12], "surface Rh": [2.22, 2.27, 2.27]}, "height_over_the_clean_face's_outermost_heavy_atom_ang": 1.7, "binding_energy_eV": {"r²SCAN": 284.06, "RPBE": 284.15, "PBEsol": 284.2}, "shifts": [{"from": "free GaMe3's C bonded to 3 H and Ga", "eV": {"r²SCAN": -0.38, "RPBE": -0.44, "PBEsol": -0.19}, "initial-state_part_in_r²SCAN_eV": 2.83, "final-state_part_in_r²SCAN_eV": -3.21}], "in_r²SCAN": {"bader_charge_without_and_with_the_hole_e": [-0.38, -1.16], "species'_gain_of_bader_electrons_with_the_hole": 0.75, "correction_for_the_hole's_images_already_included_eV": 0.0}}, {"line": "C 1s", "atom": "C3", "which_is": "C in CH3, bonded to 3 H, and to 2 Rh of the surface", "atoms_like_it_with_itself": 1, "bond_lengths_ang": {"H": [1.09, 1.09, 1.16], "surface Rh": [2.12, 2.3]}, "height_over_the_clean_face's_outermost_heavy_atom_ang": 1.9, "binding_energy_eV": {"r²SCAN": 283.79, "RPBE": 283.85, "PBEsol": 283.89}, "shifts": [{"from": "free GaMe3's C bonded to 3 H and Ga", "eV": {"r²SCAN": -0.66, "RPBE": -0.74, "PBEsol": -0.49}, "initial-state_part_in_r²SCAN_eV": 2.51, "final-state_part_in_r²SCAN_eV": -3.17}], "in_r²SCAN": {"bader_charge_without_and_with_the_hole_e": [-0.25, -1.1], "species'_gain_of_bader_electrons_with_the_hole": 0.78, "correction_for_the_hole's_images_already_included_eV": -0.01}}, {"line": "C 1s", "atom": "C4", "which_is": "C in CH3Ga, bonded to 3 H and Ga", "atoms_like_it_with_itself": 1, "bond_lengths_ang": {"H": [1.09, 1.09, 1.09], "Ga": [1.95]}, "height_over_the_clean_face's_outermost_heavy_atom_ang": 3.9, "binding_energy_eV": {"r²SCAN": 283.76, "RPBE": 283.85, "PBEsol": 283.84}, "shifts": [{"from": "free GaMe3's C bonded to 3 H and Ga", "eV": {"r²SCAN": -0.68, "RPBE": -0.74, "PBEsol": -0.55}, "initial-state_part_in_r²SCAN_eV": 1.45, "final-state_part_in_r²SCAN_eV": -2.13}], "in_r²SCAN": {"bader_charge_without_and_with_the_hole_e": [-0.34, -1.21], "species'_gain_of_bader_electrons_with_the_hole": 0.81, "correction_for_the_hole's_images_already_included_eV": -0.15}}, {"line": "Rh 3d5/2", "atom": "Rh5", "which_is": "surface Rh bonded to H and 9 Rh, and to C of the species", "atoms_like_it_with_itself": 1, "bond_lengths_ang": {"H": [1.84], "Rh": "2.63 to 2.74", "species C": [2.3]}, "height_over_the_clean_face's_outermost_heavy_atom_ang": 0.1, "binding_energy_eV": {"r²SCAN": 307.08, "RPBE": 307.06, "PBEsol": 307.06}, "shifts": [{"from": "the substrate's own line", "eV": {"r²SCAN": -0.14, "RPBE": -0.16, "PBEsol": -0.16}, "initial-state_part_in_r²SCAN_eV": -0.24, "final-state_part_in_r²SCAN_eV": 0.1}], "in_r²SCAN": {"bader_charge_without_and_with_the_hole_e": [0.03, -0.08], "correction_for_the_hole's_images_already_included_eV": 0.0}}, {"line": "Rh 3d5/2", "atom": "Rh6", "which_is": "surface Rh bonded to 9 Rh, and to C and Ga of the species", "atoms_like_it_with_itself": 1, "bond_lengths_ang": {"Rh": "2.63 to 2.80", "species C": [2.12], "species Ga": [2.57]}, "height_over_the_clean_face's_outermost_heavy_atom_ang": 0.2, "binding_energy_eV": {"r²SCAN": 307.13, "RPBE": 307.09, "PBEsol": 307.07}, "shifts": [{"from": "the substrate's own line", "eV": {"r²SCAN": -0.09, "RPBE": -0.13, "PBEsol": -0.15}, "initial-state_part_in_r²SCAN_eV": -0.32, "final-state_part_in_r²SCAN_eV": 0.23}], "in_r²SCAN": {"bader_charge_without_and_with_the_hole_e": [-0.03, -0.13], "correction_for_the_hole's_images_already_included_eV": 0.0}}, {"line": "Rh 3d5/2", "atom": "Rh7", "which_is": "surface Rh bonded to 9 Rh, and to C of the species", "atoms_like_it_with_itself": 3, "bond_lengths_ang": {"Rh": "2.65 to 2.71", "species C": [2.27]}, "height_over_the_clean_face's_outermost_heavy_atom_ang": 0.0, "binding_energy_eV": {"r²SCAN": 306.97, "RPBE": 306.96, "PBEsol": 306.96}, "shifts": [{"from": "the substrate's own line", "eV": {"r²SCAN": -0.25, "RPBE": -0.26, "PBEsol": -0.25}, "initial-state_part_in_r²SCAN_eV": -0.32, "final-state_part_in_r²SCAN_eV": 0.07}], "in_r²SCAN": {"bader_charge_without_and_with_the_hole_e": [0.04, -0.07], "range_of_the_like_atoms'_initial-state_shifts_from_this_one_eV": [-0.04, 0.04], "correction_for_the_hole's_images_already_included_eV": 0.0}}, {"line": "Rh 3d5/2", "atom": "Rh8", "which_is": "surface Rh bonded to 9 Rh, and to Ga of the species", "atoms_like_it_with_itself": 2, "bond_lengths_ang": {"Rh": "2.65 to 2.77", "species Ga": [2.42]}, "height_over_the_clean_face's_outermost_heavy_atom_ang": 0.0, "binding_energy_eV": {"r²SCAN": 306.81, "RPBE": 306.79, "PBEsol": 306.78}, "shifts": [{"from": "the substrate's own line", "eV": {"r²SCAN": -0.41, "RPBE": -0.43, "PBEsol": -0.43}, "initial-state_part_in_r²SCAN_eV": -0.55, "final-state_part_in_r²SCAN_eV": 0.14}], "in_r²SCAN": {"bader_charge_without_and_with_the_hole_e": [-0.2, -0.29], "range_of_the_like_atoms'_initial-state_shifts_from_this_one_eV": [0.0, 0.09], "correction_for_the_hole's_images_already_included_eV": 0.0}}], "agreement_of_the_functionals": {"shifts_whose_sign_they_agree_on": 7, "shifts_whose_sign_they_disagree_on": 0, "other_shifts_within_0.1_eV_of_zero_in_one_or_more": 1, "their_mean_span": "0.13 eV, or 23% of the shifts' mean size"}, "clean_face's_top_atoms'_binding_energies_in_r²SCAN_eV": ["Rh bonded to 9 Rh, 0.0 Å deep: 306.79", "Rh bonded to 12 Rh, 2.2 Å deep: 307.41"], "structure": {"about": "In Å, with z along the outward normal. The atoms with lines are numbered, and the rest of the species and the slab's nearest atoms follow.", "cell_ang": [[10.714, 0.0, 0.0], [-5.357, 9.279, 0.0], [0.0, 0.0, 21.0]], "atoms": ["Ga1 0.00 0.00 0.00", "C2 -4.07 1.07 -0.27", "C3 0.54 3.03 -0.05", "C4 -0.01 0.04 1.95", "Rh5 1.35 4.15 -1.89", "Rh6 0.03 1.88 -1.75", "Rh7 -4.02 -0.51 -1.90", "Rh8 -1.37 -0.51 -1.93", "H -0.69 0.81 2.31", "H 1.00 0.24 2.32", "H -0.34 -0.93 2.33", "H -4.04 0.03 0.13", "H -4.96 1.56 0.19", "H -3.18 1.59 0.15", "H -0.37 3.28 0.50", "H 1.21 2.45 0.60", "H 1.09 4.05 -0.06", "Rh -2.69 1.85 -1.90", "Rh -5.37 1.84 -1.89", "Rh 1.39 -0.51 -1.92", "Rh 2.66 4.91 -4.06", "Rh -4.02 -2.03 -4.07", "Rh -1.34 -2.03 -4.10", "Rh 0.00 0.29 -4.06", "Rh -2.68 -2.81 -1.94", "Rh -2.67 0.29 -4.10", "Rh -5.37 -2.80 -1.95", "Rh -0.01 -2.81 -1.93", "Rh 4.03 4.16 -1.94", "Rh 1.34 2.59 -4.08", "Rh -5.35 0.28 -4.09", "Rh 0.00 4.92 -4.10", "Rh -6.72 -0.51 -1.95", "Rh 2.72 1.81 -1.95", "Rh -1.39 4.17 -1.96", "Rh -1.33 2.58 -4.06", "Rh 1.33 -5.09 -1.94"]}, "run_times": ["the ground state of a slab in VASP, in PBEsol and then RPBE and then r²SCAN (77 atoms): 2,699 s on 16 vCPUs (AMD EPYC).", "a core hole of a slab in VASP, in PBEsol and then RPBE and then r²SCAN, 8 runs (77 atoms): 1,433 to 3,819 s each on 16 vCPUs (AMD EPYC, Intel Xeon)."]}